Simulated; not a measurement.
{"formula": "CsFeBP2O8(OH)", "space_group": "P2_1/c", "property": "refractive index and optical absorption", "method": {"name": "r²SCAN+U by independent particles, moved to HSE06's gap, without excitons, local fields, phonons or spin–orbit coupling", "program": "dft", "known_error": "We have no test on magnets, and in our tests on 54 other crystals with direct gaps over 1.2 eV, it missed the refractive index measured below the gap by 3% on average."}, "notes": ["In a magnet one shift for all transitions is crude, and those within an ion's own shell, which colour many such crystals, are missing.", "The onsets share the error of HSE06's gap. In our tests on 44 magnetic insulators of 3d metals, HSE06 missed the measured gap, mostly an edge of absorption, by 0.7 eV on average, and was usually too wide.", "Coordinates of k are in the reciprocal axes of the conventional cell.", "The remaining notes are on the crystal's structure and ground state.", "In our tests on oxides, the gap in r²SCAN with a U missed measured ones by 0.5 eV on average, and was about as often too wide as too narrow.", "r²SCAN+U can choose the wrong magnetic order, or give one to a crystal that really has none."], "structure": {"cell": {"a": 9.436, "b": 8.641, "c": 9.825, "beta": 103.13}, "sites": [["Cs", "4e", 0.1938, 0.1108, 0.0559], ["Fe", "4e", 0.204, 0.6562, 0.9307], ["H", "4e", 0.4043, 0.0646, 0.511], ["B", "4e", 0.3409, 0.0433, 0.6974], ["P", "4e", 0.0746, 0.569, 0.203], ["P", "4e", 0.4185, 0.7321, 0.7174], ["O", "4e", 0.0717, 0.5099, 0.8105], ["O", "4e", 0.0843, 0.6641, 0.0748], ["O", "4e", 0.1012, 0.665, 0.3374], ["O", "4e", 0.1964, 0.0592, 0.7263], ["O", "4e", 0.3183, 0.0378, 0.543], ["O", "4e", 0.3445, 0.6317, 0.8077], ["O", "4e", 0.3543, 0.7154, 0.5621], ["O", "4e", 0.4177, 0.1849, 0.7528], ["O", "4e", 0.4211, 0.5945, 0.263]], "relaxed_in": "r²SCAN+U (U = 2.5 eV on Fe)", "starting_structure": "a measured one from the Crystallography Open Database"}, "values": {"refractive_index_at_long_wavelengths": 1.65, "electronic_permittivity": 2.72, "refractive_index_at_589_nm": 1.68, "refractive_index_at_589_nm_by_polarisation": {"along b": 1.66, "along a": 1.67, "perpendicular to the ab plane": 1.69}, "birefringence_at_long_wavelengths": 0.026, "birefringence_at_589_nm": 0.03, "abbe_number": 34, "onset_of_direct_absorption_at_1_per_μm_eV": 4.21, "onset_above_band_gap_eV": 0.04, "onset_of_direct_absorption_at_10_per_μm_eV": 4.36, "direct_absorption_at_589_nm_per_μm": 0, "efficiency_of_an_ideal_solar_cell_0.5_μm_thick_by_direct_absorption_percent": 0.0}, "ground_state": {"method": "r²SCAN+U", "program": "dft", "energy_above_hull_meV_per_atom": 0, "magnetic_order": "antiferromagnetic"}, "notes_on_the_results": {"notes": ["Every transition is moved up by 1.14 eV, which makes the least direct gap 4.17 eV, as in HSE06. That is also its band gap.", "The transition across r²SCAN+U's least direct gap, at the zone-boundary point k = (0, 0.5, 0), is forbidden or nearly so: its Kane energy 2|p|²/m is under 0.01 eV. No transition at that point up to 3.0 eV higher has a mean Kane energy of 1 eV.", "The polarisations' onsets lie close together: their spread, from where one reaches 1 per μm to where all do, is 0.04 eV.", "Up to 11 eV, the mean ε₂, smoothed by 0.1 eV, has peaks of 1.2 at 4.6 eV and 1.1 at 5.3 eV."]}, "run_times": {"this_property": ["HSE06 single point with band energies (60 atoms, 8 k-points, bands at 6 k-points, spin-polarised): 83 s on 32 vCPUs (AMD EPYC).", "r²SCAN+U single point with independent-particle optics (60 atoms, 60 k-points, 30-point k-mesh for the optics, 376 bands, k·p interpolation between the k-points, spin-polarised): 3.4 min on 16 vCPUs (AMD EPYC).", "r²SCAN+U single point with independent-particle optics (60 atoms, 60 k-points, 1 k-point for the optics, 111 empty bands, spin-polarised): 4.0 min on 16 vCPUs (AMD EPYC).", "Together these used 2.7 vCPU-hours."]}}